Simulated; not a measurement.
{"formula": "AgSbCl4", "space_group": "C2/c", "property": "relaxed structure and formation energy", "method": {"name": "r²SCAN+rVV10", "program": "dft", "known_error": "On layered crystals in our tests, it missed measured formation enthalpies by 0.08 eV per atom and volumes by 1.9% on average. Its competing phases and elements may have used any of our builds. Put on one zero, their energies agreed within 0.13 meV per atom in nine of ten, but about one magnetic run in fifty ended in another state."}, "notes": ["The values with spin–orbit coupling rest on a further run, with no atom moved. All the others leave it out.", "The hull is built from a list of measured and predicted phases of these elements, in the same method. Most of those were relaxed by a learned potential and then loosely by DFT, which in a few left the potential's cell as it was.", "In our tests the cohesive energies of 22 transition metals missed by 0.4 eV per atom on average, and a compound carries its elements' errors in proportion.", "A label such as Cl1 counts that element's sites, in the structure's order.", "The formation energy is relative to fcc Ag, rhombohedral Sb and Cl₂ molecules.", "Our list of phases has no other structure of this formula, so none was compared.", "r²SCAN+rVV10 puts Cu's and Ag's filled d levels too high, so such a compound's gap is typically 1 to 2 eV too narrow, and can close.", "With spin–orbit coupling a gap in r²SCAN+rVV10 is usually too narrow, so it needn't be nearer the real one than the gap without."], "structure": {"cell": {"a": 7.936, "b": 14.75, "c": 6.669, "beta": 126.6}, "sites": [["Ag", "4e", 0, 0.1607, 0.25], ["Sb", "4e", 0, 0.669, 0.25], ["Cl", "8f", 0.2233, 0.3142, 0.2472], ["Cl", "8f", 0.2403, 0.443, 0.7834]], "relaxed_in": "r²SCAN+rVV10", "before_relaxation": {"source": "a calculated one from the Alexandria database", "space_group": "C2/c", "cell": {"a": 8.038, "b": 16.28, "c": 6.769, "beta": 125.87}, "sites": [["Ag", "4e", 0, 0.1648, 0.25], ["Sb", "4e", 0, 0.6751, 0.25], ["Cl", "8f", 0.2273, 0.3053, 0.2406], ["Cl", "8f", 0.2332, 0.4282, 0.767]]}}, "values": {"formation_energy_eV_per_atom": -0.914, "energy_above_hull_meV_per_atom": 43, "cohesive_energy_eV_per_atom": 2.78, "band_gap_eV": 2.74, "gap_is_direct": false, "least_direct_gap_eV": 2.95, "density_g_per_cm3": 3.94, "volume_Å3_per_atom": 26.11, "magnetic_order": "none", "formation_energy_with_spin_orbit_eV_per_atom": -0.907, "band_gap_with_spin_orbit_eV": 2.63, "least_direct_gap_with_spin_orbit_eV": 2.8, "dimensions_of_bonding": 2, "is_polar": false, "nearest_neighbours_Å": {"Sb–Cl": 2.43, "Ag–Cl": 2.68}, "neighbours": {"Ag": "6 Cl (2 at 2.68, 2 at 2.72 and 2 at 2.88 Å) [AgCl₆ octahedron, angles 76 to 110°]", "Sb": "6 Cl (2 at 2.43, 2 at 2.68 and 2 at 3.06 Å)", "Cl1": "2 Sb at 2.68 and 3.06 Å and 2 Ag at 2.72 and 2.88 Å", "Cl2": "1 Sb at 2.43 Å and 1 Ag at 2.68 Å (Sb–Cl–Ag 102°)"}, "shortest_distances_of_other_pairs_Å": {"Ag–Sb": 3.97}, "lowest_mixture_of_other_formulas": [{"formula": "SbCl3", "space_group": "Pnma", "share_of_atoms": 0.667, "formation_energy_eV_per_atom": -1.099, "structure_is_from": "the Materials Project"}, {"formula": "AgCl", "space_group": "Fm-3m", "share_of_atoms": 0.333, "formation_energy_eV_per_atom": -0.673, "structure_is_from": "the Materials Project"}], "energy_above_that_mixture_meV_per_atom": 43}, "notes_on_the_results": {"notes": ["DFT reaches this structure both by itself and after a learned potential has taken the relaxation's first steps. No distortion of lower symmetry was looked for, except any that an order of spins or orbitals brings, so the crystal may be unstable against one.", "Through its 6 Cl, Ag shares edges with 2 Ag and 4 Sb, and corners with 2 Sb. Through its 6 Cl, Sb shares edges with 4 Ag and 2 Sb, and corners with 2 Ag.", "The strongest bonds, judged by their lengths, form layers, and the shortest contact between those is Cl–Cl at 3.59 Å.", "No moments survive from a start with parallel spins.", "The band gap is indirect, from the zone-boundary point k = (0, 1, 0) to a point near k = (0.14, 1, −0.31). The least direct gap lies at the zone-boundary point k = (0, 1, 0). Here k is in the reciprocal axes of the conventional cell."]}, "run_times": {"relaxation_and_ground_state": ["The learned potential PET-MAD, first guess at the structure, which DFT may not use (12 atoms): 16 s on 4 vCPUs (Intel Xeon).", "r²SCAN+rVV10 single point, 3 runs (12 atoms): from 8 s (3×3×3 k-mesh) to 29 s (36 k-points, spin-polarised) on 4 vCPUs (Intel Xeon), summing to 62 s.", "r²SCAN+rVV10 relaxation, 3 runs (12 atoms): from 7 s (36 k-points, 9 steps) to 18 s (128 k-points, 2 steps) on 16 vCPUs, summing to 33 s.", "r²SCAN+rVV10 relaxation (12 atoms, 16 k-points, 7 steps): 19 s on 4 vCPUs (Intel Xeon).", "r²SCAN+rVV10 single point with band energies, 2 runs (12 atoms, 36 k-points): 11 s (bands at 46 k-points) and 12 s (bands at 85 k-points) on 16 vCPUs (Intel Xeon).", "r²SCAN+rVV10+SOC single point with band energies, 2 runs (12 atoms, 3×3×3 k-mesh): 6 s (bands at 13 k-points) and 11 s (with a search for the band edges over many further k-points) on 16 vCPUs.", "Together these used 26 vCPU-minutes."]}}